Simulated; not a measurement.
{"formula": "RbFeOsO6", "space_group": "P312", "property": "electric field gradients and quadrupole couplings", "method": {"name": "r²SCAN+U (U = 2.5 eV on Fe)", "program": "dft", "known_error": "These runs use the DFT code's usual PAW data, as the ground state did."}, "notes": ["The gradients are for atoms at rest. Vzz is the tensor's principal value of largest size. A coupling is the size of eQVzz/h, for the isotope's tabulated quadrupole moment Q (Stone, IAEA, INDC(NDS)-0833, 2021).", "Spin–orbit coupling is left out, which can move the gradients at and beside Os. In our tests it moved some heavy elements' by next to nothing, and Bi's in Bi₂Se₃ by over half.", "We haven't compared a gradient at Os with measurement, so the known error doesn't cover it.", "The gradients are those of the magnetic state, whose order, uneven filling of the orbitals or slight distortion can give a site a gradient or an asymmetry that the structure's symmetry forbids. Where it makes a site's atoms differ, the largest is given. An NQR line leaves out the hyperfine field of that order, which would split it.", "The remaining notes are on the crystal's structure and ground state.", "In our tests on oxides, the gap in r²SCAN with a U missed measured ones by 0.5 eV on average, and was about as often too wide as too narrow.", "r²SCAN+U can choose the wrong magnetic order, or give one to a crystal that really has none."], "structure": {"cell": {"a": 5.229, "c": 6.152}, "sites": [["Rb", "1a", 0, 0, 0], ["Fe", "1d", "1/3", "2/3", 0.5], ["Os", "1f", "2/3", "1/3", 0.5], ["O", "6l", 0.412, 0.022, 0.6752]], "relaxed_in": "r²SCAN+U (U = 2.5 eV on Fe)", "starting_structure": "a calculated one from the Alexandria database"}, "values": {"sites": {"Rb": {"Vzz_1e21_V_per_m2": -2.95, "asymmetry": 0.0, "isotope": "87Rb", "quadrupole_coupling_size_MHz": 9.51, "highest_NQR_line_MHz": 4.76}, "Fe": {"Vzz_1e21_V_per_m2": -0.48, "asymmetry": 0.14}, "Os": {"Vzz_1e21_V_per_m2": -10.4, "asymmetry": 0.0, "Vzz_axis": "along c", "isotope": "189Os", "quadrupole_coupling_size_MHz": 217, "highest_NQR_line_MHz": 109}, "O": {"Vzz_1e21_V_per_m2": 5.29, "asymmetry": 0.68, "isotope": "17O", "quadrupole_coupling_size_MHz": 3.27, "highest_NQR_line_MHz": 0.913}}}, "ground_state": {"method": "r²SCAN+U", "program": "dft", "energy_above_hull_meV_per_atom": 115, "magnetic_order": "antiferromagnetic"}, "notes_on_the_results": {"notes": ["By Löwdin's projections in the DFT code, Os's d orbitals hold 5.36 electrons, and dxy + dx²−y² − (dxz + dyz)/2 − dz² is +0.05, with z along the axis of Vzz. These counts move charge from anions to cations, so they compare only between sites with like neighbours, and to about 0.03 electron. A positive imbalance makes Vzz more positive, but uneven p orbitals, which aren't counted, often outweigh it."]}, "run_times": {"this_property": ["r²SCAN+U single point with electric field gradients (18 atoms, 162 k-points, spin-polarised): 91 s on 4 vCPUs (Intel Xeon).", "r²SCAN+U single point (18 atoms, 162 k-points, spin-polarised): 41 s on 16 vCPUs (Intel Xeon).", "Together these used 17 vCPU-minutes."]}}